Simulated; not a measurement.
{"formula": "Y4Te3Se2S2", "space_group": "C2/m", "property": "Seebeck coefficient against doping and temperature", "of": {"carriers": "holes"}, "method": {"name": "Boltzmann equation at a constant relaxation time, on r²SCAN's bands with spin–orbit coupling and without rVV10", "program": "The DFT code and BoltzTraP2 26.3.1", "known_error": "In our only tests with gaps over 1 eV in r²SCAN, on three oxides and TiCoSb, whose gaps reach 2.2 eV, it fell short of all 14 measured coefficients, typically by a third."}, "notes": ["BoltzTraP2 interpolated the bands from 534 k-points that symmetry leaves distinct, and misses further points near the edges by about 1 meV.", "Each mass is that of one parabolic band with as many holes and the same conductivity or Seebeck coefficient.", "The values without an axis are for grains of all orientations side by side. In so low a symmetry the axes are the conductivity's principal ones, which are found anew at each doping and temperature.", "While one sign of carrier conducts, the coefficient depends on how the relaxation time changes with energy, and not on its length. The second set of values has scattering in proportion to the density of states, which in doped crystals missed measurements by more, nearly always falling short, and sometimes had the wrong sign.", "The highest power factor is sought among the dopings of 10¹⁷ to 10²¹ per cm³ that give the coefficient the carriers' own sign, and leave the Fermi level within 0.5 eV of the gap.", "Doping only moves the Fermi level in the static crystal's bands, which is crude at 10²¹ per cm³. Phonon drag and polarons are left out, and whether the crystal can be so doped or so heated isn't calculated.", "The remaining notes are on the crystal's structure and ground state.", "The gap in r²SCAN+rVV10 is typically 20 to 30% too narrow, by our tests."], "caution": "Some of these results are doubtful; see the notes after them.", "structure": {"cell": {"a": 6.864, "b": 13.905, "c": 6.795, "beta": 104.4}, "sites": [["Y", "8j", 0.2355, 0.3406, 0.7526], ["Te", "2a", 0, 0, 0], ["Te", "4i", 0.3761, 0, 0.6346], ["Se", "4h", 0, 0.2037, 0.5], ["S", "4g", 0, 0.2817, 0]], "relaxed_in": "r²SCAN+rVV10", "starting_structure": "a calculated one, made by putting other elements into a structure from the Materials Project or the Crystallography Open Database and relaxing it with the learned potential PET-OMat"}, "values": {"net_doping_per_cm3": [1e+18, 1e+19, 1e+20, 1e+21], "seebeck_coefficient_microvolt_per_K": {"300 K": [666, 468, 274, 97], "600 K": [730, 531, 333, 135], "900 K": [752, 558, 360, 159]}, "seebeck_coefficient_with_scattering_by_density_of_states_microvolt_per_K": {"300 K": [597, 399, 210, 56], "600 K": [690, 492, 295, 110], "900 K": [713, 536, 339, 146]}, "seebeck_coefficient_by_axis_microvolt_per_K": {"best conducting": {"300 K": [666, 468, 273, 98], "600 K": [729, 531, 333, 134], "900 K": [752, 554, 356, 170]}, "second": {"300 K": [654, 456, 262, 110], "600 K": [737, 539, 342, 147], "900 K": [765, 568, 370, 153]}, "third": {"300 K": [685, 487, 290, 80], "600 K": [720, 522, 322, 117], "900 K": [731, 550, 351, 151]}}, "conductivity_over_relaxation_time_1e18_per_ohm_m_s": {"300 K": [0.018, 0.18, 1.7, 14], "600 K": [0.012, 0.12, 1.2, 10], "900 K": [0.0091, 0.09, 0.89, 7.7]}, "conductivity_over_relaxation_time_by_axis_1e18_per_ohm_m_s": {"best conducting": {"300 K": [0.021, 0.21, 2.0, 16], "600 K": [0.014, 0.14, 1.4, 12], "900 K": [0.01, 0.1, 1.0, 8.9]}, "second": {"300 K": [0.019, 0.19, 1.9, 15], "600 K": [0.013, 0.13, 1.3, 11], "900 K": [0.01, 0.1, 0.99, 8.8]}, "third": {"300 K": [0.013, 0.13, 1.3, 11], "600 K": [0.0095, 0.095, 0.92, 7.2], "900 K": [0.0067, 0.067, 0.65, 5.3]}}, "undoped_seebeck_coefficient_microvolt_per_K": {"900 K": -661}, "undoped_seebeck_coefficient_with_scattering_by_density_of_states_microvolt_per_K": {"900 K": -862}, "undoped_seebeck_coefficient_by_axis_microvolt_per_K": {"best conducting": {"900 K": -913}, "second": {"900 K": 470}, "third": {"900 K": 528}}, "undoped_conductivity_over_relaxation_time_1e18_per_ohm_m_s": {"900 K": 0.0012}, "undoped_conductivity_over_relaxation_time_by_axis_1e18_per_ohm_m_s": {"best conducting": {"900 K": 0.003}, "second": {"900 K": 0.00034}, "third": {"900 K": 0.0003}}, "undoped_carriers_of_each_sign_per_cm3": {"900 K": 2.3e+16}, "fermi_level_below_the_valence_band_top_eV": {"300 K": [-0.14, -0.08, -0.01, 0.07], "600 K": [-0.34, -0.22, -0.1, 0.04], "900 K": [-0.55, -0.37, -0.19, 0.0]}, "conductivity_mass_in_electron_masses": {"300 K": [1.6, 1.6, 1.6, 2.0], "600 K": [2.3, 2.3, 2.4, 2.8], "900 K": [3.1, 3.1, 3.2, 3.7]}, "seebeck_mass_in_electron_masses": {"300 K": [3.8, 3.8, 3.8, 3.5], "600 K": [3.1, 3.1, 3.1, 2.6], "900 K": [2.6, 2.6, 2.5, 2.2]}, "highest_power_factor_over_relaxation_time_1e10_W_per_m_K2_s": {"300 K": 17, "600 K": 21, "900 K": 21}, "doping_at_that_power_factor_per_cm3": {"300 K": 4e+20, "600 K": 5e+20, "900 K": 7e+20}, "seebeck_coefficient_at_that_power_factor_microvolt_per_K": {"300 K": 167, "600 K": 191, "900 K": 196}, "gap_of_these_bands_eV": 1.57}, "ground_state": {"method": "r²SCAN+rVV10", "program": "dft", "energy_above_hull_meV_per_atom": 13, "magnetic_order": "none"}, "notes_on_the_results": {"notes": ["The bands have a gap of 1.57 eV, against a gap of 1.64 eV without spin–orbit coupling.", "Within 0.3 eV of their top, the valence bands have maxima at a point near k = (0, 0.43, 0.5) (2 valleys), at a point near k = (0.37, 0, −0.43) (2 valleys), at the zone-boundary point k = (0.5, 0.5, 0) (2 valleys, 0.05 eV lower), at the zone-boundary point k = (0, 1, 0) (one valley, 0.12 eV lower) and further off at other points. Here k is in the reciprocal axes of the conventional cell. Valleys with a barrier of under 15 meV between them count as one.", "At 900 K and light doping, the undoped crystal's own electrons and holes shrink the second set's values, which then hang on the gap.", "The undoped values hang on the gap, and the coefficient above all on the assumption that electrons and holes have the same relaxation time. At 900 K they hold only for a perfect crystal, since a real one's defects can outnumber so few carriers. At 900 K the coefficient can be tens of μV/K off, since the sums count no state over 18 kT from the Fermi level. At 300 and 600 K the gap is too wide for the sums to give them."]}, "run_times": {"this_property": ["r²SCAN single point, 2 runs (11 atoms): 15 s (36 k-points) and 22 s (135 k-points) on 4 vCPUs (AMD EPYC).", "r²SCAN single point with band energies (11 atoms, 36 k-points, bands at 81 k-points): 11 s on 16 vCPUs (AMD EPYC).", "r²SCAN single point with band energies (11 atoms, 36 k-points, bands at 14 k-points): 12 s on 4 vCPUs (AMD EPYC).", "r²SCAN+SOC single point with band energies, 3 runs (11 atoms, 36 k-points): from 32 s (bands at 46 k-points) to 84 s (bands at 270 k-points) on 16 vCPUs, summing to 3.2 min.", "BoltzTraP2, band interpolation and Boltzmann transport (11 atoms, 9 bands, 534 irreducible k-points): 4 s on 4 vCPUs (AMD EPYC).", "BoltzTraP2, band interpolation and search for valleys (11 atoms, 9 bands, 534 irreducible k-points): 3 s on 4 vCPUs (AMD EPYC).", "Together these used 58 vCPU-minutes."]}}